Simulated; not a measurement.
{"formula": "Fe3B7O13F", "space_group": "R3c", "property": "orbital make-up of the electronic states", "method": {"name": "r²SCAN+U (U = 2.5 eV on Fe), with Löwdin's projections of the states", "program": "our DFT code", "known_error": "In our tests on eleven compounds of Cr to Ni, VASP's U, which acts on other orbitals than our DFT code's, gave the d states 1 to 9 points more of the valence edge, in one made the lowest empty state another band's, and moved the d states' centre up by up to 0.4 eV and the anion's p down by up to 0.6 in the five where those were compared, while another choice of orbitals often changes a share by 10 to 60% of itself."}, "notes": ["Our DFT code projects the states on free atoms' orbitals, made orthogonal by Löwdin's method, and our own script averages over energy, so counts and shares are approximate.", "A shell's centre is the mean energy of the middle 80% of its filled states, over all its element's atoms, and its marks are the means around their 10% and 90% points. Its count includes its share of the bonds, so a formally empty shell has one too.", "What a shell has below the lowest energy that is counted, as in the 2s bands of N, O and F, is left out, so its count can be short.", "Energies are from the valence-band top, and states are counted down to −12 eV. A shell may have gaps between its marks, so its centre is a mean and needn't be a level. Weight in a distant band can pull a mark far out, and the centre too.", "The U lowers the filled states of the shell that it acts on and raises the empty ones, so these figures depend on its size.", "The shares of the highest filled and the lowest empty state are means over any states that are degenerate with them. Those within 0.3 eV can differ, since a flatter band nearby can outweigh that state.", "The rest of the states lies in shells that aren't named, such as most elements' outer s, or in no orbital, as between the atoms. Most metals' empty p shells aren't projected on, so their neighbours' counts and shares take in part of that weight.", "The remaining notes are on the crystal's structure and ground state.", "In our tests on oxides, the gap in r²SCAN with a U missed measured ones by 0.5 eV on average, and was about as often too wide as too narrow.", "r²SCAN+U can choose the wrong magnetic order, or give one to a crystal that really has none."], "caution": "The crystal's structure or ground state is in some doubt; see the notes after the results.", "structure": {"cell": {"a": 8.563, "c": 21.191}, "sites": [["Fe", "18b", 0.0542, 0.5246, 0], ["B", "6a", 0, 0, 0.1123], ["B", "18b", 0.005, 0.4989, 0.2594], ["B", "18b", 0.0995, 0.204, 0.4808], ["O", "6a", 0, 0, 0.497], ["O", "18b", 0.0256, 0.2272, 0.9229], ["O", "18b", 0.0258, 0.4439, 0.6976], ["O", "18b", 0.0722, 0.3745, 0.1389], ["O", "18b", 0.1609, 0.0027, 0.6149], ["F", "6a", 0, 0, 0.3103]], "relaxed_in": "r²SCAN+U (U = 2.5 eV on Fe)", "starting_structure": "a guess, made by putting other elements into another crystal's structure, and relaxing or resizing it with learned potentials"}, "values": {"filled_shells": {"Fe 3d": {"electrons_per_atom": 6.2, "centre_eV": -3.3, "lower_mark_eV": -6.0, "upper_mark_eV": -0.3}, "B 2p": {"electrons_per_atom": 1.1, "centre_eV": -6.99, "lower_mark_eV": -9.2, "upper_mark_eV": -3.8}, "O 2p": {"electrons_per_atom": 5.0, "centre_eV": -4.79, "lower_mark_eV": -8.9, "upper_mark_eV": -1.9}, "F 2p": {"electrons_per_atom": 5.7, "centre_eV": -5.44, "lower_mark_eV": -6.5, "upper_mark_eV": -3.3}}, "shares_within_0.3_eV_of_the_valence_band_top_percent": {"Fe 3d": 91, "O 2p": 6, "F 2p": 1, "B 2p": 1, "the rest": 2}, "shares_within_0.3_eV_of_the_conduction_band_bottom_percent": {"Fe 3d": 92, "O 2p": 2, "B 2p": 1, "F 2p": 1, "the rest": 4}, "shares_of_the_highest_filled_state_percent": {"Fe 3d": 89, "O 2p": 8, "F 2p": 1, "B 2p": 1, "the rest": 1}, "shares_of_the_lowest_empty_state_percent": {"Fe 3d": 94, "O 2p": 2, "B 2p": 1, "F 2p": 1, "the rest": 3}}, "ground_state": {"method": "r²SCAN+U", "program": "our DFT code", "energy_above_hull_meV_per_atom": 0, "magnetic_order": "antiferromagnetic", "kind_of_order_is_decided_in_this_method": false}, "notes_on_the_results": {"notes": ["The remaining notes are on the crystal's structure and ground state.", "The magnetic order is undecided, since the lowest states are too close to rank with confidence.", "The electrons with a U may settle in several states, and this is the lowest that a search found in this cell."]}, "run_times": {"this_property": ["Our DFT code, r²SCAN+U single point with density of states (48 atoms, 4×4×4 k-mesh, 8×8×8 k-mesh for the density of states, spin-polarised): 17 min on 16 vCPUs (AMD EPYC)."]}}